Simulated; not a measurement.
{"formula": "RbSn2(PO4)3", "space_group": "R-3", "property": "point defect", "of": {"defect": "Ni on Sn's site", "site": ["Sn", "6c", 0, 0, 0.1493]}, "method": {"name": "HSE06 supercell at one k-point, with the atoms held where r²SCAN left them after a search in PBEsol, and corrected for its size", "program": "VASP 6.6.1, with our DFT code for the band gap and the permittivities, and pydefect 0.10.1 for the correction", "known_error": "Twelve levels of V to Ni in five semiconductors, none an oxide or halide, lay 0.2 eV too near the valence band on average and up to 0.75."}, "notes": ["VASP then ran HSE06 on seven of the defect's structures and on the perfect cell, with the atoms held. Those are the states that were stable in r²SCAN or might become so, with any other spin that lay lowest in PBEsol but that neither of the two could hold, and the hybrid hasn't tested any other charge. The valence-band top is the perfect cell's highest level, moved by r²SCAN's step from its k-point to the true top, and the gap of 5.7 eV is HSE06's by our DFT code. These values leave out spin–orbit coupling, which hardly changes the ground state's gap.", "The remaining notes are on the crystal's structure and ground state.", "The gap in r²SCAN is typically 20 to 30% too narrow, by our tests."], "caution": "Some of these results are doubtful; see the notes after them.", "structure": {"cell": {"a": 8.332, "c": 24.115}, "sites": [["Rb", "3a", 0, 0, 0], ["Rb", "3b", 0, 0, 0.5], ["Sn", "6c", 0, 0, 0.1493], ["Sn", "6c", 0, 0, 0.3443], ["P", "18f", 0.0017, 0.2894, 0.2505], ["O", "18f", 0.0299, 0.8265, 0.0955], ["O", "18f", 0.0392, 0.2174, 0.1965], ["O", "18f", 0.0743, 0.8557, 0.3964], ["O", "18f", 0.0896, 0.8593, 0.7042]], "relaxed_in": "r²SCAN", "starting_structure": "a measured one from the Crystallography Open Database"}, "values": {"stable_charges": null, "transition_levels": null}, "ground_state": {"method": "r²SCAN", "program": "our DFT code", "energy_above_hull_meV_per_atom": 0, "magnetic_order": "none"}, "notes_on_the_results": {"notes": ["Charges from +4 to −4 were calculated, in a supercell of 108 atoms whose images lie 9.4 Å apart. There, at one mean-value k-point, away from Γ, VASP relaxed 49 defect structures with PBEsol, and then, with r²SCAN, the best at each charge that the defect held. A relaxation stops, often at its first step in the second functional, once it is predicted to gain under 4 meV more in the first or 8 meV in the second, and that gain is counted. One that runs out of steps may have up to 50 meV left. The size correction (after Kumagai and Oba) uses a static permittivity of 6.7. Of two sites it is on the one that is lowest at a charge of −2, by 0.03 eV in PBEsol. Its other charges were started only there, and on another site its levels may differ.", "Its levels in HSE06 aren't settled, since not every run finished soundly.", "Counting from the valence-band top, the study from r²SCAN's energies, in the same gap, has (+2/+1) at 0.32 eV; (+1/0) at 0.71 eV; (0/−1) at 1.89 eV; (−1/−2) at 2.97 eV. Not all of that study's levels are settled.", "These further numbers aren't settled. By HSE06's own states, at +3, 0, −1, −2 and −4, (+3/0) lies 0.31 eV above the valence-band top, (0/−1) lies 0.96 eV above the valence-band top and (−1/−2) lies 2.44 eV above the valence-band top."]}, "run_times": {"this_property": ["Our DFT code, r²SCAN single point (36 atoms, 25 k-points): 11 s on 4 vCPUs (AMD EPYC).", "Our DFT code, HSE06 single point (36 atoms, 16 k-points): 59 s on 16 vCPUs (AMD EPYC).", "Our DFT code, r²SCAN single point with band energies (36 atoms, 50 k-points, bands at 4 k-points): 9 s on 16 vCPUs (AMD EPYC).", "Our DFT code, r²SCAN DFPT Γ-point phonons, permittivity and Born charges with their ground state (36 atoms, 25 k-points, further k-points of its own for the field's response): 83 s on 16 vCPUs (AMD EPYC).", "pydefect, finite-size charge corrections, 61 runs: 2 to 4 s each on 4 vCPUs, summing to 2.7 min.", "Its runs, timed or not, include those on the perfect crystal, and the semilocal search for the defect's structures."]}}